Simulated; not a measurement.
{"material": "amorphous Ti₅₃Ta₄₇ oxide", "family": "optical oxide films and glasses", "design": {"base": "Ta", "second": "Ti", "second_percent": 53, "third": null, "third_percent": 0, "fourth": null, "fourth_percent": 0}, "nominal_atomic_percent": {"O": 69.09, "Ta": 14.53, "Ti": 16.38}, "method": "One cell of this glass, which learned potentials quenched from the melt and DFT then relaxed. One cell's values scatter about the glass's. Springs kept the hot anions from pairing. So fast a quench leaves more disorder than a real glass has, and the composition may really crystallise or unmix. VASP then calculated the cells in r²SCAN+rVV10 at one k-point, without spin. A cell counts as relaxed if no force is over 0.15 eV/Å. A learned potential proposes how the ions follow a strain or a field, and directions in which it slides are pinned. That can leave one cell's modulus a fifth too high. The moduli are Voigt's averages, an upper bound. Neighbours are counted within 1.32 times the cation's usual distance to its three nearest anions, and their means are over the cations. The mean bond length averages each kind of bond's median. The formation energy is from the elements' crystals and molecules, whose runs had their own cutoff and k-meshes, with no correction. The electrons' responses are plain r²SCAN's. The spectrum is of independent electrons on a finer mesh, with the empty bands raised by HSE06's shift. Tauc's line is fitted where α is 30,000 to 200,000 per cm, and no gap is given where it ends well below the cells' lowest transitions. The index is at 633 nm, from ε∞ in a finite field, with that spectrum's dispersion.", "check_against_measurements": {"summary": "Against measurements on dense films and bulk glasses of oxides and oxynitrides, this method's mean error, and its root-mean-square error in a change, were: density 1% low and 5% (45 cases); Young's modulus 18% low and 21% (29 cases); index 1% high and 3% (34 cases); dielectric constant κ 3% low and 37% (76 cases); Tauc gap 13% low and 23% (31 cases, and 1 with no value). Over amorphous materials of all sorts, they were 1% high and 2% for 50 bond lengths, and 1% high and 13% for 53 coordination numbers. No formation energy or thermal conductivity was compared.", "properties": {"density": {"bar": "met", "least_change_taken_as_resolved": "12%"}, "Young's modulus": {"bar": "missed, with an error in a change of 21% (23% among films), against a bar of 11% and 64% for predicting no change", "least_change_taken_as_resolved": "26%"}, "refractive index": {"bar": "missed, with an error in a change of 4.1% among films, against a bar of 3.5% and 19% for predicting no change", "least_change_taken_as_resolved": "7%"}, "dielectric constant κ": {"bar": "missed, with an error in a change of 37% (45% among films), against a bar of 15% and 90% for predicting no change", "least_change_taken_as_resolved": "57%"}, "Tauc gap": {"bar": "missed, with an error in a change of 23%, against a bar of 9% and 39% for predicting no change", "least_change_taken_as_resolved": "26%"}, "mean bond length": {"bar": "missed, with an error in a change of 2.7% among films, against a bar of 2% and 22% for predicting no change", "least_change_taken_as_resolved": "4%"}, "mean coordination number": {"bar": "missed, with an error in a change of 13% (15% among films), against a bar of 10% and 69% for predicting no change", "least_change_taken_as_resolved": "17%"}}}, "atoms_in_the_cell": {"O": 67, "Ta": 14, "Ti": 16}, "density_g_per_cm3": 5.589, "youngs_modulus_gpa": 89.388, "mean_coordination": 5.4, "mean_bond_length_angstrom": 1.916, "formation_energy_ev_per_atom": -3.128, "static_dielectric_constant": 25.273, "refractive_index": 2.197, "tauc_gap_ev": 4.276, "bulk_modulus_gpa": 72.852, "shear_modulus_gpa": 34.499, "electronic_dielectric_constant": 4.583, "hse06_gap_between_levels_at_gamma_ev": 4.056, "failures": [], "structure_from_the_learned_potential": {"cubic_cell_side_angstrom": 10.922, "positions_angstrom": {"O": [[6.966, 1.889, 9.935], [8.156, 7.745, 3.866], [3.157, 5.086, 10.059], [6.81, 1.737, 7.462], [3.388, 2.425, 0.829], [4.302, 1.261, 7.175], [10.351, 2.646, 4.452], [5.182, 6.954, 10.513], [7.65, 7.87, 7.394], [9.448, 5.136, 4.005], [9.631, 1.586, 1.585], [4.357, 5.671, 1.761], [5.745, 7.831, 2.49], [2.996, 7.929, 2.546], [1.112, 6.423, 8.606], [4.652, 3.275, 9.19], [10.752, 10.636, 10.749], [2.653, 4.183, 3.333], [7.69, 4.114, 8.213], [5.664, 5.765, 8.021], [7.783, 1.998, 3.884], [8.383, 10.474, 3.45], [4.714, 9.656, 0.727], [0.969, 10.032, 8.04], [0.864, 8.284, 6.238], [6.083, 10.093, 7.769], [5.237, 3.034, 3.0], [2.287, 2.587, 8.495], [1.677, 5.857, 1.545], [4.328, 6.198, 4.409], [10.824, 10.443, 2.68], [1.049, 3.297, 6.238], [6.792, 0.919, 1.58], [9.383, 5.625, 6.652], [7.641, 3.522, 1.663], [5.761, 8.582, 5.267], [4.347, 0.677, 9.962], [6.842, 5.46, 3.071], [1.989, 9.894, 4.403], [10.239, 4.263, 1.627], [3.933, 4.111, 6.399], [8.949, 8.884, 1.193], [1.629, 0.882, 6.356], [2.138, 10.453, 1.277], [0.92, 5.636, 5.441], [3.382, 6.797, 6.878], [1.4, 1.727, 2.629], [0.161, 8.065, 3.163], [6.599, 5.952, 5.743], [10.757, 7.201, 10.835], [3.484, 9.617, 6.624], [8.491, 6.323, 1.168], [9.37, 3.052, 6.668], [10.308, 1.349, 8.078], [9.207, 2.75, 10.147], [10.038, 0.282, 5.258], [5.719, 0.415, 4.788], [9.53, 8.724, 9.042], [4.286, 0.761, 2.529], [3.266, 1.997, 4.765], [8.307, 6.267, 9.334], [1.053, 2.006, 0.016], [2.735, 7.705, 10.859], [0.894, 4.366, 10.271], [6.067, 4.496, 0.134], [7.261, 8.611, 10.183], [8.459, 0.033, 8.697]], "Ta": [[4.43, 7.889, 1.068], [1.483, 6.358, 10.639], [5.035, 5.214, 9.716], [8.312, 2.36, 8.307], [8.848, 7.502, 10.63], [10.361, 10.442, 8.992], [10.324, 4.433, 5.467], [2.978, 2.488, 6.601], [5.229, 10.122, 6.128], [3.087, 2.392, 2.929], [1.546, 6.71, 6.856], [7.702, 5.973, 7.477], [10.792, 1.669, 6.218], [9.34, 8.933, 2.95]], "Ti": [[3.811, 0.345, 0.768], [2.518, 3.168, 10.133], [5.847, 4.46, 1.99], [6.147, 1.358, 3.27], [2.957, 5.905, 2.874], [4.723, 5.73, 6.1], [5.366, 1.647, 8.808], [1.574, 9.201, 2.871], [0.536, 0.609, 1.328], [7.895, 1.998, 0.663], [6.421, 7.212, 4.053], [10.642, 3.264, 0.206], [7.578, 9.279, 8.589], [1.778, 9.917, 6.296], [8.728, 4.977, 2.319], [9.33, 1.156, 3.598]]}}, "structure_relaxed_by_dft": {"cubic_cell_side_angstrom": 10.91, "positions_angstrom": {"O": [[6.977, 1.832, 9.897], [8.137, 7.749, 3.878], [3.165, 5.025, 10.036], [6.848, 1.723, 7.398], [3.362, 2.549, 0.856], [4.315, 1.184, 7.115], [10.356, 2.638, 4.464], [5.229, 6.873, 10.532], [7.664, 7.892, 7.366], [9.399, 5.139, 4.033], [9.602, 1.61, 1.569], [4.333, 5.69, 1.781], [5.729, 7.843, 2.495], [2.984, 7.922, 2.534], [1.112, 6.379, 8.605], [4.844, 3.28, 8.978], [10.73, 10.62, 10.746], [2.678, 4.191, 3.387], [7.679, 4.11, 8.172], [5.674, 5.824, 7.997], [7.789, 2.029, 3.885], [8.353, 10.494, 3.462], [4.716, 9.62, 0.682], [0.939, 9.995, 7.997], [0.874, 8.266, 6.188], [6.024, 10.122, 7.834], [5.225, 3.03, 3.032], [2.381, 2.604, 8.497], [1.669, 5.825, 1.557], [4.37, 6.24, 4.403], [10.795, 10.445, 2.671], [1.093, 3.287, 6.24], [6.765, 0.918, 1.569], [9.414, 5.633, 6.67], [7.616, 3.527, 1.678], [5.758, 8.615, 5.297], [4.314, 0.773, 9.98], [6.8, 5.465, 3.072], [1.995, 9.929, 4.362], [10.203, 4.274, 1.668], [3.977, 4.084, 6.35], [8.931, 8.867, 1.218], [1.65, 0.875, 6.392], [2.136, 10.437, 1.277], [0.953, 5.618, 5.392], [3.362, 6.762, 6.866], [1.376, 1.765, 2.595], [0.159, 8.067, 3.186], [6.612, 5.961, 5.728], [10.734, 7.169, 10.838], [3.463, 9.564, 6.598], [8.44, 6.305, 1.163], [9.389, 3.056, 6.667], [10.31, 1.361, 8.088], [9.174, 2.806, 10.135], [10.065, 0.266, 5.247], [5.714, 0.425, 4.779], [9.514, 8.696, 9.067], [4.273, 0.777, 2.503], [3.252, 1.968, 4.751], [8.264, 6.264, 9.328], [1.016, 1.991, 0.001], [2.747, 7.656, 10.843], [0.868, 4.343, 10.304], [5.997, 4.388, 0.142], [7.234, 8.617, 10.175], [8.465, 0.023, 8.646]], "Ta": [[4.441, 7.825, 1.051], [1.47, 6.32, 10.623], [5.033, 5.14, 9.666], [8.327, 2.364, 8.292], [8.822, 7.503, 10.634], [10.348, 10.412, 8.981], [10.322, 4.442, 5.46], [2.985, 2.479, 6.586], [5.196, 10.164, 6.166], [3.086, 2.403, 2.915], [1.527, 6.684, 6.841], [7.699, 5.983, 7.472], [10.801, 1.663, 6.224], [9.323, 8.938, 2.979]], "Ti": [[3.845, 0.289, 0.759], [2.44, 3.141, 10.181], [5.802, 4.451, 1.998], [6.155, 1.365, 3.282], [2.92, 5.908, 2.897], [4.735, 5.723, 6.095], [5.399, 1.595, 8.722], [1.575, 9.182, 2.849], [0.549, 0.601, 1.324], [7.848, 2.002, 0.651], [6.382, 7.234, 4.077], [10.581, 3.256, 0.265], [7.549, 9.276, 8.571], [1.765, 9.902, 6.243], [8.665, 4.983, 2.344], [9.327, 1.162, 3.588]]}}, "run_times": ["melt and quench on the learned potential PET-MAD-S 1.6 (with VASP's single points, to correct its pressure), 6 runs (97 atoms): 6,552 to 10,941 s each on 4 vCPUs (AMD EPYC).", "r²SCAN+rVV10 relaxation in VASP, 6 runs (97 atoms): 517 to 6,680 s each on 16 vCPUs (AMD EPYC, Intel Xeon).", "r²SCAN response to a field in VASP, 4 runs (97 atoms): 1,669 to 2,674 s each on 16 vCPUs (AMD EPYC).", "r²SCAN+rVV10 force constants in VASP, 4 runs (97 atoms): 452 to 1,209 s each on 16 vCPUs (AMD EPYC, Intel Xeon).", "r²SCAN+rVV10 elastic constants in VASP, 6 runs (97 atoms): 786 to 1,387 s each on 16 vCPUs (AMD EPYC, Intel Xeon).", "HSE06 levels in VASP, 4 runs (97 atoms): 278 to 312 s each on 16 vCPUs (AMD EPYC).", "r²SCAN optical spectrum in VASP, 4 runs (97 atoms): 600 to 834 s each on 16 vCPUs (AMD EPYC, Intel Xeon)."]}